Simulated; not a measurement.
{"formula": "Ba2Ca2Sb2S", "space_group": "I4/mmm", "property": "Seebeck coefficient against doping and temperature", "of": {"carriers": "electrons"}, "method": {"name": "Boltzmann equation at a constant relaxation time, on HSE06's bands with spin–orbit coupling, as our own script fitted them to its levels and r²SCAN's", "program": "The DFT code and BoltzTraP2 26.3.1", "known_error": "In our tests on 16 doped crystals with gaps under 1 eV in r²SCAN, it missed 66 measured coefficients by 20 μV/K in the median, and nine in ten by under 70. Our checks add no k-points between the lines that a note describes, so a value can occasionally be off by several times what they show, above all where many bands cross near an edge, as in a supercell."}, "notes": ["Each mass is that of one parabolic band with as many electrons and the same conductivity or Seebeck coefficient. Those are of the electrons alone, and count the undoped crystal's own among them.", "The values without an axis are for grains of all orientations side by side.", "While one sign of carrier conducts, the coefficient depends on how the relaxation time changes with energy, and not on its length. The second set of values has scattering in proportion to the density of states, which in doped crystals missed measurements by more, nearly always falling short, and sometimes had the wrong sign.", "The highest power factor is sought among the dopings of 10¹⁷ to 10²¹ per cm³ that give the coefficient the carriers' own sign, and leave the Fermi level within 0.5 eV of the gap.", "Doping only moves the Fermi level in the static crystal's bands, which is crude at 10²¹ per cm³. Phonon drag and polarons are left out, and whether the crystal can be so doped or so heated isn't calculated.", "The remaining notes are on the crystal's structure and ground state.", "Without spin–orbit coupling, a narrow gap in r²SCAN+rVV10 of a compound of Sb, Te, Hg or Tl can be too wide as well as too narrow.", "With spin–orbit coupling a gap in r²SCAN+rVV10 is usually too narrow, so it needn't be nearer the real one than the gap without."], "caution": "Some of these results are doubtful; see the notes after them.", "structure": {"cell": {"a": 5.221, "c": 17.949}, "sites": [["Ba", "4e", 0, 0, 0.1742], ["Ca", "4c", 0, 0.5, 0], ["Sb", "4e", 0, 0, 0.3738], ["S", "2a", 0, 0, 0]], "relaxed_in": "r²SCAN+rVV10", "starting_structure": "a calculated one from the Alexandria database"}, "values": {"net_doping_per_cm3": [1e+18, 1e+19, 1e+20, 1e+21], "seebeck_coefficient_microvolt_per_K": {"300 K": [-348, -165, -53, null], "600 K": [-445, -253, -101, null], "900 K": [-478, -311, -141, null]}, "seebeck_coefficient_with_scattering_by_density_of_states_microvolt_per_K": {"300 K": [-296, -117, -15, null], "600 K": [-382, -191, -45, null], "900 K": [-426, -243, -78, null]}, "seebeck_coefficient_by_axis_microvolt_per_K": {"a": {"300 K": [-348, -165, -54, null], "600 K": [-446, -254, -104, null], "900 K": [-482, -314, -144, null]}, "c": {"300 K": [-349, -166, -33, null], "600 K": [-431, -237, -54, null], "900 K": [-412, -274, -84, null]}}, "conductivity_over_relaxation_time_1e18_per_ohm_m_s": {"300 K": [0.11, 1.0, 7.7, null], "600 K": [0.092, 0.89, 7.3, null], "900 K": [0.084, 0.78, 6.7, null]}, "conductivity_over_relaxation_time_by_axis_1e18_per_ohm_m_s": {"a": {"300 K": [0.15, 1.4, 11, null], "600 K": [0.13, 1.2, 10, null], "900 K": [0.12, 1.1, 9.5, null]}, "c": {"300 K": [0.024, 0.23, 1.6, null], "600 K": [0.02, 0.19, 1.3, null], "900 K": [0.017, 0.15, 1.0, null]}}, "undoped_seebeck_coefficient_microvolt_per_K": {"600 K": -109, "900 K": -112}, "undoped_seebeck_coefficient_with_scattering_by_density_of_states_microvolt_per_K": {"600 K": -432, "900 K": -343}, "undoped_seebeck_coefficient_by_axis_microvolt_per_K": {"a": {"600 K": -137, "900 K": -146}, "c": {"600 K": null, "900 K": 198}}, "undoped_conductivity_over_relaxation_time_1e18_per_ohm_m_s": {"600 K": 0.00075, "900 K": 0.023}, "undoped_conductivity_over_relaxation_time_by_axis_1e18_per_ohm_m_s": {"a": {"600 K": 0.001, "900 K": 0.032}, "c": {"600 K": 0.00021, "900 K": 0.0068}}, "undoped_carriers_of_each_sign_per_cm3": {"600 K": 4700000000000000.0, "900 K": 1.8e+17}, "fermi_level_above_the_conduction_band_bottom_eV": {"300 K": [-0.04, 0.04, 0.2, null], "600 K": [-0.14, -0.01, 0.18, null], "900 K": [-0.26, -0.08, 0.15, null]}, "conductivity_mass_in_electron_masses": {"300 K": [0.27, 0.28, 0.36, null], "600 K": [0.31, 0.32, 0.39, null], "900 K": [0.35, 0.36, 0.42, null]}, "seebeck_mass_in_electron_masses": {"300 K": [0.32, 0.33, 0.38, null], "600 K": [0.34, 0.35, 0.39, null], "900 K": [0.37, 0.37, 0.4, null]}, "highest_power_factor_over_relaxation_time_1e10_W_per_m_K2_s": {"300 K": 2.8, "600 K": 7.7, "900 K": 13}, "doping_at_that_power_factor_per_cm3": {"300 K": 1e+19, "600 K": 5e+19, "900 K": 9e+19}, "seebeck_coefficient_at_that_power_factor_microvolt_per_K": {"300 K": -139, "600 K": -136, "900 K": -145}, "gap_of_these_bands_eV": 0.88}, "ground_state": {"method": "r²SCAN+rVV10", "program": "dft", "energy_above_hull_meV_per_atom": 0, "magnetic_order": "none"}, "notes_on_the_results": {"notes": ["The bands are r²SCAN's, corrected by a fit to HSE06's own levels at 42 k-points. Near the edges the fit misses a point that is left out of it by about 2 meV, on average.", "The bands have a gap of 0.88 eV, against a gap of 0.70 eV in r²SCAN with spin–orbit coupling. HSE06 was made self-consistent on a thin k-mesh, which can widen a narrow gap by about 0.05 eV.", "Within 0.3 eV of their bottom, the conduction bands have minima at the zone-boundary point k = (0, 0, 1) (one valley). Here k is in the reciprocal axes of the conventional cell. Valleys with a barrier of under 15 meV between them count as one. Where two bands cross, the interpolation can make the crossing look like a valley.", "The sums count the calculated bands' states within 1.2 eV of the band edges, with BoltzTraP2's limit on the Fermi function's argument (fd._FD_XMAX) set to 60. For the second set, our script finds the mean squared velocity at each energy in bins of 0.005 meV, on up to eight randomly shifted k-meshes.", "BoltzTraP2 interpolated the bands from 176 k-points that symmetry leaves distinct, and misses further points near the edges by about 1 meV. The crystal's lattice planes lie up to 9.0 Å apart, so each k-point near a band edge was put on a line of 12 across the zone, at right angles to those planes. As a check, the sums were repeated with lines of half as many, and with a Fourier series that is smoother from one line to the next, each time with other random shifts. That changes the given tables of Seebeck coefficients and conductivities by 5% or less, with a coefficient's size taken as at least 86 μV/K and at most 500. Any that it changes by over 5%, or doesn't give, is null, as is an axis's coefficient wherever its conductivity is. So is any mass or power factor that rests on one, or itself changes by over 10%, or whose best doping isn't settled.", "The undoped crystal's own electrons and holes change the coefficient by 10 μV/K or more up to 10¹⁸ per cm³ at 900 K, and the second set's often at heavier doping and lower temperature too. Those values hang on the gap, and on giving electrons and holes the same relaxation time.", "The undoped values hang on the gap, and the coefficient above all on the assumption that electrons and holes have the same relaxation time. At 600 K they hold only for a perfect crystal, since a real one's defects can outnumber so few carriers. At 300 K so few carriers cross the gap that they aren't given.", "A Seebeck coefficient is also null where the Fermi level would lie over 0.5 eV beyond the gap, which wasn't calculated."]}, "run_times": {"this_property": ["r²SCAN single point, 2 runs (7 atoms): 6 s (36 k-points) and 8 s (147 k-points) on 4 vCPUs (AMD EPYC).", "r²SCAN single point with band energies, 2 runs (7 atoms, 100 k-points): 13 s (bands at 10 k-points) and 20 s (bands at 61 k-points) on 4 vCPUs (AMD EPYC).", "r²SCAN+SOC single point with band energies, 4 runs (7 atoms, 72 k-points): from 10 s (bands at 21 k-points) to 24 s (bands at 37 k-points) on 16 vCPUs (Intel Xeon), summing to 63 s.", "r²SCAN+SOC single point with band energies (7 atoms, 72 k-points, bands at 6 k-points): 19 s on 4 vCPUs (Intel Xeon).", "Gaussian-process model of a hybrid's correction to the bands, 3 runs: 1 s each on 4 vCPUs (Intel Xeon), summing to 3 s.", "HSE06+SOC single point with band energies, 2 runs (7 atoms, 25 k-points, light settings): 40 s (bands at 16 k-points) and 77 s (bands at 20 k-points) on 16 vCPUs.", "r²SCAN+SOC single point with band energies (7 atoms, 72 k-points, bands at 113 k-points): 25 s on 16 vCPUs (Intel Xeon).", "BoltzTraP2, band interpolation and Boltzmann transport, 3 runs (7 atoms): from 12 s (9 bands, 176 irreducible k-points) to 20 s (8 bands, 124 irreducible k-points) on 4 vCPUs (AMD EPYC), summing to 51 s.", "BoltzTraP2, band interpolation and search for valleys (7 atoms, 9 bands, 69 irreducible k-points): 5 s on 4 vCPUs (AMD EPYC).", "Together these used 63 vCPU-minutes."]}}